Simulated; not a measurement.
{"formula": "RbKSiTeS2", "space_group": "C2/m", "property": "Bader charges", "method": {"name": "r²SCAN+rVV10, with Bader's analysis of the density", "program": "our DFT code", "known_error": "In our tests on over 100 crystals, our DFT code's and VASP's mean charges of an element differed by 0.01 e in the median, and by about 0.3 e at most, in perchlorates, where our DFT code's match a calculation with all the electrons."}, "notes": ["A Bader charge is not an oxidation state: in a salt it's usually smaller, and in an alloy it also counts how the atoms share the space.", "Our own script averages the atoms' charges, and gives any maximum of the density on a bond between two like atoms of a non-metal or metalloid to those atoms.", "The values leave out spin–orbit coupling.", "The remaining notes are on the crystal's structure and ground state.", "The gap in r²SCAN+rVV10 is typically 20 to 30% too narrow, by our tests."], "structure": {"cell": {"a": 14.197, "b": 7.051, "c": 9.83, "beta": 127.95}, "sites": [["Rb", "4i", 0.167, 0, 0.7817], ["K", "4i", 0.4067, 0, 0.6541], ["Si", "4i", 0.1139, 0, 0.1797], ["Te", "4i", 0.3094, 0, 0.2386], ["S", "4g", 0, 0.2297, 0], ["S", "4i", 0.1219, 0, 0.3969]], "relaxed_in": "r²SCAN+rVV10", "starting_structure": "a calculated one from the Open Quantum Materials Database"}, "values": {"mean_charges_e": {"Rb": 0.81, "K": 0.83, "Si": 2.24, "Te": -1.0, "S": -1.44}, "mean_basin_volumes_Å3": {"Rb": 30.6, "K": 22.7, "Si": 8.6, "Te": 54.7, "S": 38.7}}, "ground_state": {"method": "r²SCAN+rVV10", "program": "our DFT code", "energy_above_hull_meV_per_atom": 27, "magnetic_order": "none"}, "run_times": {"this_property": ["Our DFT code, r²SCAN+rVV10 single point with Bader charges (12 atoms, 108 k-points): 18 s on 16 vCPUs (Intel Xeon)."]}}